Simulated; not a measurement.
{"formula": "CuHg2AlSe4", "space_group": "I-4", "property": "electronic permittivity and Born charges", "method": {"name": "HSE06 perturbation theory, with the ions held, on the structure from r²SCAN+rVV10", "program": "dft", "known_error": "In our tests of HSE06 on 19 crystals without moments, the electronic permittivity was typically 2% from the measured one, and at worst 35% too low."}, "notes": ["The structure's stability wasn't tested in HSE06.", "The remaining notes are on the crystal's structure and ground state.", "The ground state's two gaps alone don't show whether spin–orbit coupling has inverted the bands.", "r²SCAN+rVV10 puts Cu's and Ag's filled d levels too high, so such a compound's gap is typically 0.6 to 1.1 eV too narrow, and can close."], "caution": "Some of these results are doubtful; see the notes after them.", "structure": {"cell": {"a": 5.885, "c": 11.475}, "sites": [["Cu", "2a", 0, 0, 0], ["Hg", "2b", 0, 0, 0.5], ["Hg", "2c", 0, 0.5, 0.25], ["Al", "2d", 0, 0.5, 0.75], ["Se", "8g", 0.21, 0.2506, 0.8758]], "relaxed_in": "r²SCAN+rVV10", "starting_structure": "a calculated one from the Alexandria database"}, "values": {"electronic_permittivity": null, "refractive_index": null, "principal_refractive_indices": null, "birefringence": null, "reflectance_below_the_gap": null, "electronic_polarisability_Å3_per_formula_unit": null, "electronic_permittivity_tensor": null, "born_charges_e": null}, "ground_state": {"method": "r²SCAN+rVV10", "program": "dft", "energy_above_hull_meV_per_atom": 7, "magnetic_order": "none"}, "notes_on_the_results": {"notes": ["The numbers that follow are only as calculated, and are too unsure to count as results. The response to a field didn't converge with the k-points of our usual mesh, and no finer one was run.", "Electronic permittivity ε∞, with the ions held: 7.87 in the plane of a and b and 7.44 along c, with a mean of 7.73. Well below the gap and above the vibrations, the mean gives a refractive index of 2.780, and the birefringence is 0.077, with the lower index for a field along c.", "Born charges in e, as means over directions: Cu +1.05, Hg1 +2.76, Hg2 +2.79, Al +2.44, Se −2.26 (principal values −2.83, −2.31 and −1.63).", "Where the gap without exact exchange is narrow or closed, as it is here, HSE06's electronic permittivity can be far off.", "Spin–orbit coupling may invert the bands, and these values, which leave it out, could then be far off."]}, "run_times": {"this_property": ["HSE06 single point (8 atoms, 36 k-points): 49 s on 16 vCPUs (Intel Xeon).", "HSE06 DFPT permittivity and Born charges with their ground state (8 atoms, 36 k-points): 11 min on 16 vCPUs (Intel Xeon).", "Together these used 3.0 vCPU-hours."]}}